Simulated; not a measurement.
{"material": "Al(001) on NbN(001) (rock salt structure)", "family": "metal films on ceramics with which they would react", "design": {"metal": "Al(001)", "substrate": "NbN(001)"}, "interface": "Al(001) on NbN(001) (rock salt structure)", "metal_structure": "fcc", "model": "A clean film on a clean face, at 0 K. It is strained to a common cell with at least six of its atoms to a layer, and never to a smaller one or a multiple of that, even where the two lattices match, so it usually meets the face at many different sites. The work of adhesion is the work to part them, or twice the metal's surface energy if that is less. The contact angle follows from it by the Young–Dupré equation.", "method": "r²SCAN+rVV10 with PAW at 450 eV, in the DFT code. The learned potential PET-MAD searched for the face's reconstruction and the film's placing, and DFT relaxed the lowest that it found, with the ceramic's lower half held and the film's outer layers rigid. There is no dipole correction. Each material's crystal and surface energy, and an insulator's band edges, were calculated once beforehand, and aren't among this design's timed runs.", "check_against_measurements": {"summary": "This method failed its check. On 45 pairs that would react, changes in the work of adhesion were 1.3 J/m² from those of liquid drops, mostly read at second hand, where 0.45 was allowed and predicting none gives 0.94. Under half of the large changes had the right sign. The drops' works were divided by 0.78, for temperature. A real drop lies on the products of its reaction, while this film lies on the unreacted crystal. The angle was not scored, and the height and any barrier are unchecked.", "properties": {}}, "work_of_adhesion_J_per_m2": 1.67, "work_to_part_J_per_m2": 1.67, "work_to_part_before_sides_relax_J_per_m2": 2.32, "work_to_part_by_PET_MAD_J_per_m2": 1.08, "given_back_as_sides_relax_J_per_m2": {"film": 0.21, "ceramic": 0.44}, "contact_angle_degrees": 67, "metal_surface_energy_J_per_m2": 1.2, "ceramic_surface_energy_mean_of_both_faces_J_per_m2": 1.52, "first_layer_above_highest_ceramic_atom_angstrom": 2.31, "first_layer_to_nearest_ceramic_atom": {"Al–N": {"least_angstrom": 2.0, "mean_angstrom": 2.71, "film_atoms": 11, "film_atoms_near_the_least": 4, "near_means_within_angstrom": 0.35}, "Al–Nb": {"least_angstrom": 2.86, "mean_angstrom": 2.91, "film_atoms": 11, "film_atoms_near_the_least": 11, "near_means_within_angstrom": 0.35}}, "in_the_top_angstrom_of_a_cell_of_the_bare_face": "1 N and 1 Nb", "area_angstrom2": 87.2, "film_principal_strains": [0.0498, -0.0506], "angle_as_laid_between_film_shortest_in_plane_bond_and_face_shortest_repeat_degrees": 16.7, "k_mesh": [3, 3, 1], "structure_relaxed_by_PET_MAD": {"cell_angstrom": [[-9.34, 0.0, 0.0], [-3.113, -9.34, 0.0], [0.0, 0.0, 26.498]], "elements": ["N", "N", "N", "N", "N", "N", "N", "N", "N", "Nb", "Nb", "Nb", "Nb", "Nb", "Nb", "Nb", "Nb", "Nb", "N", "N", "N", "N", "N", "N", "N", "N", "N", "Nb", "Nb", "Nb", "Nb", "Nb", "Nb", "Nb", "Nb", "Nb", "N", "N", "N", "N", "N", "N", "N", "N", "N", "Nb", "Nb", "Nb", "Nb", "Nb", "Nb", "Nb", "Nb", "Nb", "N", "N", "N", "N", "N", "N", "N", "N", "N", "Nb", "Nb", "Nb", "Nb", "Nb", "Nb", "Nb", "Nb", "Nb", "Al", "Al", "Al", "Al", "Al", "Al", "Al", "Al", "Al", "Al", "Al", "Al", "Al", "Al", "Al", "Al", "Al", "Al", "Al", "Al", "Al", "Al", "Al", "Al", "Al", "Al", "Al", "Al", "Al", "Al", "Al", "Al", "Al", "Al", "Al", "Al", "Al", "Al", "Al", "Al", "Al", "Al", "Al", "Al"], "positions_angstrom": [[-7.8, -4.663, 5.5], [-7.8, -1.55, 5.5], [-4.687, -4.663, 5.5], [-4.687, -1.55, 5.5], [-7.8, -7.777, 5.5], [-1.573, -4.663, 5.5], [-1.573, -1.55, 5.5], [-4.687, -7.777, 5.5], [-10.914, -7.777, 5.5], [-9.358, -6.221, 5.794], [-9.358, -3.107, 5.794], [-6.245, -6.221, 5.794], [-6.245, -3.107, 5.794], [-9.358, -9.334, 5.794], [-3.132, -6.221, 5.794], [-3.132, -3.107, 5.794], [-6.245, -9.334, 5.794], [-3.132, -9.334, 5.794], [-9.34, -6.227, 7.846], [-9.34, -3.113, 7.846], [-6.227, -6.227, 7.846], [-6.227, -3.113, 7.846], [-9.34, -9.34, 7.846], [-3.113, -6.227, 7.846], [-3.113, -3.113, 7.846], [-6.227, -9.34, 7.846], [-3.114, -9.34, 7.846], [-7.784, -4.67, 7.847], [-7.784, -1.557, 7.847], [-4.67, -4.67, 7.847], [-4.67, -1.557, 7.847], [-7.784, -7.784, 7.847], [-1.557, -4.67, 7.847], [-1.557, -1.557, 7.847], [-4.67, -7.784, 7.847], [-10.897, -7.784, 7.847], [-7.67, -4.676, 10.052], [-7.842, -1.592, 10.046], [-4.648, -4.541, 10.039], [-4.786, -1.49, 10.056], [-7.77, -7.764, 10.081], [-1.707, -4.672, 10.063], [-1.404, -1.507, 10.048], [-4.728, -7.914, 10.02], [-10.881, -7.594, 10.048], [-9.324, -6.07, 10.169], [-9.354, -3.225, 10.196], [-6.083, -6.21, 10.212], [-6.242, -3.066, 10.225], [-6.357, 0.056, 10.203], [-3.278, -6.256, 10.164], [-3.105, -2.937, 10.168], [-3.121, -0.14, 10.2], [0.119, 0.107, 10.149], [-9.358, -6.198, 12.316], [-9.324, -3.031, 12.344], [-6.366, -6.25, 12.329], [-6.26, -3.168, 12.354], [-9.321, -9.431, 12.349], [-3.029, -6.21, 12.287], [-3.146, -3.196, 12.296], [-6.276, -9.323, 12.316], [-12.481, -9.353, 12.268], [-7.89, -4.615, 12.274], [-7.709, -1.566, 12.274], [-4.712, -4.713, 12.3], [-4.686, -1.678, 12.307], [-7.984, -7.82, 12.249], [-10.805, -4.579, 12.274], [-1.644, -1.649, 12.285], [-4.689, -7.707, 12.239], [-10.792, -7.828, 12.28], [-12.558, -6.306, 14.283], [-10.304, -5.072, 15.074], [-7.591, -4.432, 15.174], [-13.97, -3.813, 15.003], [-15.44, -9.299, 14.31], [-12.573, -9.143, 14.247], [-9.779, -7.849, 14.974], [-15.442, -6.414, 14.331], [-11.06, -2.418, 15.013], [-11.206, -11.168, 15.158], [-17.845, -10.459, 15.021], [-15.037, -5.326, 16.991], [-12.172, -4.364, 16.961], [-9.337, -3.484, 17.05], [-6.358, -2.722, 17.026], [-16.871, -8.582, 16.773], [-14.147, -7.793, 16.66], [-11.445, -6.946, 16.91], [-8.575, -6.151, 16.963], [-16.011, -11.13, 16.958], [-13.142, -10.218, 16.955], [-10.355, -9.456, 17.044], [-13.108, -6.072, 19.003], [-10.278, -5.223, 19.003], [-7.447, -4.374, 19.003], [-13.957, -3.525, 19.003], [-15.089, -9.468, 19.003], [-12.259, -8.619, 19.003], [-9.429, -7.77, 19.003], [-15.938, -6.921, 19.003], [-11.127, -2.676, 19.003], [-11.41, -11.167, 19.003], [-17.92, -10.318, 19.003], [-14.948, -5.223, 20.998], [-12.118, -4.374, 20.998], [-9.287, -3.525, 20.998], [-6.457, -2.676, 20.998], [-16.929, -8.619, 20.998], [-14.099, -7.77, 20.998], [-11.268, -6.921, 20.998], [-8.438, -6.072, 20.998], [-16.08, -11.167, 20.998], [-13.25, -10.318, 20.998], [-10.419, -9.468, 20.998]]}, "structure_relaxed_by_DFT": {"cell_angstrom": [[-9.34, 0.0, 0.0], [-3.113, -9.34, 0.0], [0.0, 0.0, 26.498]], "elements": ["N", "N", "N", "N", "N", "N", "N", "N", "N", "Nb", "Nb", "Nb", "Nb", "Nb", "Nb", "Nb", "Nb", "Nb", "N", "N", "N", "N", "N", "N", "N", "N", "N", "Nb", "Nb", "Nb", "Nb", "Nb", "Nb", "Nb", "Nb", "Nb", "N", "N", "N", "N", "N", "N", "N", "N", "N", "Nb", "Nb", "Nb", "Nb", "Nb", "Nb", "Nb", "Nb", "Nb", "N", "N", "N", "N", "N", "N", "N", "N", "N", "Nb", "Nb", "Nb", "Nb", "Nb", "Nb", "Nb", "Nb", "Nb", "Al", "Al", "Al", "Al", "Al", "Al", "Al", "Al", "Al", "Al", "Al", "Al", "Al", "Al", "Al", "Al", "Al", "Al", "Al", "Al", "Al", "Al", "Al", "Al", "Al", "Al", "Al", "Al", "Al", "Al", "Al", "Al", "Al", "Al", "Al", "Al", "Al", "Al", "Al", "Al", "Al", "Al", "Al", "Al"], "positions_angstrom": [[-7.8, -4.663, 5.5], [-7.8, -1.55, 5.5], [-4.687, -4.663, 5.5], [-4.687, -1.55, 5.5], [-7.8, -7.777, 5.5], [-1.573, -4.663, 5.5], [-1.573, -1.55, 5.5], [-4.687, -7.777, 5.5], [-10.914, -7.777, 5.5], [-9.358, -6.221, 5.794], [-9.358, -3.107, 5.794], [-6.245, -6.221, 5.794], [-6.245, -3.107, 5.794], [-9.358, -9.334, 5.794], [-3.132, -6.221, 5.794], [-3.132, -3.107, 5.794], [-6.245, -9.334, 5.794], [-3.132, -9.334, 5.794], [-9.34, -6.227, 7.846], [-9.34, -3.113, 7.846], [-6.227, -6.227, 7.846], [-6.227, -3.113, 7.846], [-9.34, -9.34, 7.846], [-3.113, -6.227, 7.846], [-3.113, -3.113, 7.846], [-6.227, -9.34, 7.846], [-3.114, -9.34, 7.846], [-7.784, -4.67, 7.847], [-7.784, -1.557, 7.847], [-4.67, -4.67, 7.847], [-4.67, -1.557, 7.847], [-7.784, -7.784, 7.847], [-1.557, -4.67, 7.847], [-1.557, -1.557, 7.847], [-4.67, -7.784, 7.847], [-10.897, -7.784, 7.847], [-7.611, -4.671, 10.025], [-7.801, -1.681, 10.024], [-4.631, -4.636, 10.04], [-4.79, -1.435, 10.019], [-7.793, -7.777, 10.076], [-1.722, -4.675, 10.046], [-1.423, -1.55, 10.027], [-4.683, -7.899, 10.032], [-10.908, -7.598, 10.049], [-9.322, -6.037, 10.105], [-9.34, -3.289, 10.125], [-6.166, -6.259, 10.301], [-6.137, -3.079, 10.145], [-6.428, 0.051, 10.143], [-3.225, -6.273, 10.265], [-3.146, -2.958, 10.156], [-3.129, -0.144, 10.198], [0.146, 0.019, 10.199], [-9.378, -6.157, 12.235], [-9.238, -3.055, 12.273], [-6.416, -6.282, 12.449], [-6.249, -3.125, 12.229], [-9.301, -9.483, 12.29], [-2.993, -6.203, 12.37], [-3.188, -3.202, 12.297], [-6.202, -9.35, 12.318], [-12.506, -9.29, 12.323], [-7.866, -4.648, 12.24], [-7.767, -1.478, 12.24], [-4.761, -4.799, 12.273], [-4.608, -1.677, 12.233], [-7.996, -7.846, 12.258], [-10.855, -4.483, 12.256], [-1.552, -1.703, 12.223], [-4.698, -7.625, 12.242], [-10.73, -7.828, 12.258], [-12.601, -6.193, 14.366], [-10.104, -5.141, 14.961], [-7.398, -4.353, 15.066], [-13.865, -3.714, 14.933], [-15.38, -9.426, 14.309], [-12.524, -9.041, 14.307], [-9.318, -7.804, 14.926], [-15.612, -6.65, 14.457], [-10.996, -2.566, 14.948], [-11.198, -11.162, 15.071], [-17.818, -10.463, 14.963], [-14.86, -5.313, 16.889], [-12.038, -4.421, 16.848], [-9.217, -3.519, 16.944], [-6.281, -2.717, 16.954], [-16.699, -8.606, 16.76], [-13.971, -7.789, 16.565], [-11.236, -6.974, 16.782], [-8.355, -6.116, 16.896], [-15.918, -11.171, 16.855], [-13.095, -10.266, 16.87], [-10.246, -9.459, 16.917], [-12.986, -6.092, 18.91], [-10.156, -5.243, 18.91], [-7.326, -4.394, 18.91], [-13.836, -3.544, 18.91], [-14.968, -9.488, 18.91], [-12.137, -8.639, 18.91], [-9.307, -7.79, 18.91], [-15.817, -6.941, 18.91], [-11.005, -2.695, 18.91], [-11.288, -11.187, 18.91], [-17.798, -10.338, 18.91], [-14.826, -5.243, 20.905], [-11.996, -4.394, 20.905], [-9.165, -3.544, 20.905], [-6.335, -2.695, 20.905], [-16.808, -8.639, 20.905], [-13.977, -7.79, 20.905], [-11.147, -6.941, 20.905], [-8.316, -6.092, 20.905], [-15.958, -11.187, 20.905], [-13.128, -10.337, 20.905], [-10.298, -9.488, 20.905]]}, "notes_on_the_results": {"warnings": ["By PET-MAD's energies of known phases, these two would react, by 0.41 eV an atom. This is their contact before any new phase has grown."]}, "run_times": ["search of a film's placings with PET-MAD (116 atoms): 65 s on 16 vCPUs (AMD EPYC).", "r²SCAN+rVV10 relaxation of a slab, 5 runs (44 to 116 atoms): 25 to 1,092 s each on 16 vCPUs (AMD EPYC, Intel Xeon)."]}